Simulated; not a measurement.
{"formula": "CoPd12In3", "space_group": "P4/mmm", "property": "orbital make-up of the electronic states", "method": {"name": "r²SCAN, with Löwdin's projections of the states", "program": "our DFT code", "known_error": "In our tests on 61 crystals, our DFT code and VASP agreed within 0.05 eV on a centre and 1 point on a share nine times in ten, but another choice of orbitals often changes a share by 10 to 60% of itself, and typically moves a centre by 0.1 eV, or by 0.3 for an early metal's d and 0.7 for a metal's p."}, "notes": ["Our DFT code projects the states on free atoms' orbitals, made orthogonal by Löwdin's method, and our own script averages over energy, so counts and shares are approximate.", "A shell's centre is the mean energy of the middle 80% of its filled states, over all its element's atoms, and its marks are the means around their 10% and 90% points. Its count includes its share of the bonds, so a formally empty shell has one too.", "Energies are from the Fermi level, and states are counted down to −12 eV, or −17 for In 5s and In 5p. A shell may have gaps between its marks, so its centre is a mean and needn't be a level. Weight in a distant band can pull a mark far out, and the centre too.", "Densities of states are of both spins, and are converged to about 5%, except beside narrow peaks and in dips. Those at the Fermi level are averaged over about 0.1 eV, so beside a steep edge they take in its tail.", "The rest of the states lies in shells that aren't named, such as most elements' outer s, or in no orbital, as between the atoms. Most metals' empty p shells aren't projected on, so their neighbours' counts and shares take in part of that weight.", "These states are calculated without spin–orbit coupling, which would split In 5p.", "The remaining notes are on the crystal's structure and ground state.", "r²SCAN puts the magnetic metals Cr, Fe and Co too low in energy beside many of their compounds, so one that has been made can seem unstable, most of all where that element is among its competing phases.", "r²SCAN can give a metal moments that are too large, or that the real one lacks, and can choose the wrong order."], "structure": {"cell": {"a": 3.977, "c": 15.723}, "sites": [["Co", "1a", 0, 0, 0], ["Pd", "1c", 0.5, 0.5, 0], ["Pd", "1d", 0.5, 0.5, 0.5], ["Pd", "2h", 0.5, 0.5, 0.2434], ["Pd", "4i", 0, 0.5, 0.1163], ["Pd", "4i", 0, 0.5, 0.3716], ["In", "1b", 0, 0, 0.5], ["In", "2g", 0, 0, 0.2446]], "relaxed_in": "r²SCAN", "starting_structure": "a calculated one from the Alexandria database"}, "values": {"filled_shells": {"Co 3d": {"electrons_per_atom": 7.5, "centre_eV": -2.62, "lower_mark_eV": -4.6, "upper_mark_eV": -0.4}, "Pd 4d": {"electrons_per_atom": 9.3, "centre_eV": -2.56, "lower_mark_eV": -4.4, "upper_mark_eV": -0.8}, "In 5s": {"electrons_per_atom": 1.1, "centre_eV": -6.0, "lower_mark_eV": -7.8, "upper_mark_eV": -0.7}, "In 5p": {"electrons_per_atom": 1.9, "centre_eV": -3.64, "lower_mark_eV": -5.7, "upper_mark_eV": -1.1}}, "states_at_the_fermi_level_per_eV_per_atom": 0.78, "mean_states_per_eV_per_atom_in_ranges_from_the_fermi_level": {"−1.5 to 0 eV": 1.4, "−0.3 to 0 eV": 1.13, "0 to 0.3 eV": 0.51, "0 to 1.5 eV": 0.35}, "shares_at_the_fermi_level_percent": {"Pd 4d": 73, "Co 3d": 11, "In 5s": 3, "In 5p": 3, "the rest": 9}, "states_at_the_fermi_level_per_eV_per_atom_of_its_element": {"Co 3d": 1.42, "Pd 4d": 0.77, "In 5s": 0.14, "In 5p": 0.14}}, "ground_state": {"method": "r²SCAN", "program": "our DFT code", "energy_above_hull_meV_per_atom": 37, "magnetic_order": "antiferromagnetic"}, "notes_on_the_results": {"notes": ["Within 1.5 eV of the Fermi level the density of states, per eV and atom and averaged over about 0.1 eV, is highest (2.55) at the lower end of that range. Within 1.5 eV of the Fermi level it is lowest (0.20) at +1.00 eV."]}, "run_times": {"this_property": ["Our DFT code, r²SCAN single point with density of states (32 atoms, 147 k-points, 720-point k-mesh for the density of states, spin-polarised): 2.5 min on 16 vCPUs (AMD EPYC)."]}}